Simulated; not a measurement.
{"formula": "Rh2IrZn", "space_group": "P4/mmm", "property": "Mössbauer parameters", "of": {"nucleus": "193Ir"}, "method": {"name": "r²SCAN", "program": "dft", "known_error": "These runs use's own PAW data, which differ from the ground state's."}, "notes": ["Spin–orbit coupling is left out, which can move the gradients at and beside Ir. In our tests it moved some heavy elements' by next to nothing, and Bi's in Bi₂Se₃ by over half."], "values": {"sites": {"Ir": {"isomer_shift_mm_per_s": 0.49, "quadrupole_splitting_mm_per_s": -1.01, "Vzz_1e21_V_per_m2": -6.54, "asymmetry": 0, "Vzz_axis": "along c"}}}, "structure": {"cell": {"a": 2.728, "c": 7.38}, "sites": [["Rh", "2g", 0, 0, 0.2509], ["Ir", "1c", 0.5, 0.5, 0], ["Zn", "1d", 0.5, 0.5, 0.5]], "relaxed_in": "r²SCAN", "starting_structure": "a calculated one from the Alexandria database"}, "ground_state": {"method": "r²SCAN", "program": "dft", "energy_above_hull_meV_per_atom": 46, "magnetic_order": "none"}, "notes_on_the_results": {"notes": ["The parameters are for atoms at rest. Velocities are for the γ ray of 73 keV. The splitting has the sign of eQVzz, for the ground level's tabulated quadrupole moment Q of +751 mb (Stone, IAEA, INDC(NDS)-0833, 2021).", "By Löwdin's projections in the DFT code, Ir's d orbitals hold 7.83 electrons, and dxy + dx²−y² − (dxz + dyz)/2 − dz² is −0.07, with z along the axis of Vzz. These counts move charge from anions to cations, so they compare only between sites with like neighbours, and to about 0.03 electron. A positive imbalance makes Vzz more positive, but uneven p orbitals, which aren't counted, often outweigh it.", "The isomer shift is against Ir metal, from the density at the nucleus by a straight line that is fitted to the measured shifts of 7 sites. So few sites make the known error itself unsure, and five of them are complex ions, which we calculated in salts of our own choice."]}, "run_times": {"this_property": ["r²SCAN single point with electric field gradients (4 atoms, 18,000 k-points): 27 s on 4 vCPUs (AMD EPYC).", "r²SCAN single point with electric field gradients on a coarser k-mesh as a check (4 atoms, 7,056 k-points): 39 s on 4 vCPUs (Intel Xeon).", "r²SCAN single point (4 atoms, 3,888 k-points): 32 s on 4 vCPUs (Intel Xeon).", "Together these used 6.5 vCPU-minutes."]}}